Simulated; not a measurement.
{"formula": "Mn2FeAl", "space_group": "Imm2", "property": "plasma frequency and Fermi velocity", "method": {"name": "r²SCAN", "program": "The DFT code and BoltzTraP2 26.3.1", "known_error": "In our tests on 28 metals, its plasma frequencies missed the measured ones by 13% in the median and were mostly too high, most of all in the magnets Fe and FeSn, at 1.7 and 2.6 times the measured."}, "notes": ["BoltzTraP2 interpolated the bands from 336 irreducible k-points. The sums over the Fermi surface are at 300 K, without spin–orbit coupling. The plasma frequency is Drude's, unscreened. All electrons are taken to have one mean free path λ, which isn't calculated. Correlations that make electrons heavier are left out.", "These are the figures of the magnetic order that is given, and can change much with that order.", "The remaining notes are on the crystal's structure and ground state.", "r²SCAN puts the magnetic metals Cr, Fe and Co too low in energy beside many of their compounds, so one that has been made can seem unstable, most of all where that element is among its competing phases.", "r²SCAN can give a metal moments that are too large, or that the real one lacks, and can choose the wrong order.", "r²SCAN's large moments on Mn made several metals' volumes over 5% too large in our tests."], "values": {"plasma_frequency_eV": 2.49, "rms_fermi_velocity_1e5_m_per_s": 2.72, "resistivity_times_mean_free_path_1e-16_ohm_m2": 22.5, "lowest_plasma_frequency_eV": 1.51, "highest_plasma_frequency_eV": 2.94, "resistivity_times_mean_free_path_along_best_axis_1e-16_ohm_m2": 16.1, "resistivity_times_mean_free_path_along_worst_axis_1e-16_ohm_m2": 61.8}, "structure": {"cell": {"a": 3.42, "b": 3.987, "c": 7.6}, "sites": [["Mn", "2a", 0, 0, 0], ["Mn", "2b", 0, 0.5, 0.2493], ["Fe", "2a", 0, 0, 0.5086], ["Al", "2b", 0, 0.5, 0.7543]], "relaxed_in": "r²SCAN", "starting_structure": "a calculated one from the Alexandria database"}, "ground_state": {"method": "r²SCAN", "program": "dft", "energy_above_hull_meV_per_atom": 25, "magnetic_order": "antiferromagnetic"}, "notes_on_the_results": {"notes": ["The plasma frequency is 2.94 eV along a, 2.76 along b and 1.51 along c, with a root mean square of 2.49. On their own k-mesh, these sums have 0.41 states per eV and atom at the Fermi level.", "The resistivity times λ is 16.1 × 10⁻¹⁶ Ω m² along a, 18.1 along b and 61.8 along c, with a harmonic mean of 22.5.", "The remaining notes are on the crystal's structure and ground state.", "The crystal's relaxation began in space group F-43m with 4 atoms in the primitive cell, and didn't keep that symmetry."]}, "run_times": {"this_property": ["r²SCAN single point with band energies, 3 runs (8 atoms, 880 k-points, spin-polarised): from 19 s (bands at 135 k-points) to 30 s (bands at 320 k-points) on 16 vCPUs (AMD EPYC), summing to 74 s.", "BoltzTraP2, band interpolation and Boltzmann transport, 2 runs (8 atoms, 12 bands): 6 s (135 irreducible k-points) and 7 s (336 irreducible k-points) on 4 vCPUs (AMD EPYC).", "Together these used 21 vCPU-minutes."]}}